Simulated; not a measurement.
{"material": "GaN with Zn on 8.33% of the cation sites and Si on 8.33% of the cation sites, stress-free", "series": ["Wurtzites with 4 Zn on cation sites and 4 Si on cation sites, in a cell of 48 formula units, stress-free: the host changes", "GaN with 4 X on cation sites and 4 Si on cation sites, in a cell of 48 formula units, stress-free: the element X changes", "GaN with 4 Zn on cation sites and 4 X on cation sites, in a cell of 48 formula units, stress-free: the element X changes", "GaN with n Zn on cation sites and n Si on cation sites, in a cell of 48 formula units, stress-free: the number n changes"], "method": "Plane-wave PAW DFT in our DFT code, with static nuclei, in a neutral periodic cell of 48 formula units, Ga40Zn4Si4N48. Structures were searched with the learned potential PET-MAD, which also proposed the steps, and relaxed on r²SCAN+rVV10's forces at the k-point (¼, ¼, ¼). Values in r²SCAN, PBEsol and LDA are each relaxed again in that functional, on its own lattice, and HSE06's are single points on the r²SCAN+rVV10 structures. Energies, gaps and charges are taken on four k-points that include Γ, after a search for lower electronic states, which also tries spin in the main method, and in the others if the gap is narrow. A gap is between the last filled and the first empty level there, a defect's included. The smooth cutoff is centred at 570 eV, or 510 eV in HSE06. The cell's size and c/a are free, and it keeps its hexagonal shape. The cations are in one fixed quasi-random arrangement. Coordinations are Hoppe's effective ones, with their weighted bond lengths. The dopants' and vacancies' sites aren't searched again in the reversed state, so it can differ in energy. Uniform reversal is a climbing elastic band on which the columns of atoms along c are held in step. The atoms are otherwise free. A barrier is its top over the starting state. That top wasn't tested for a second unstable direction, so a lower way may lie beside it. The polarisation is half the charge that a reversal moves along c, by Berry phases. Those phases, and the images' and the reversed state's energies, are at (¼, ¼, ¼). The steepest slope is the field along c at which the band's own path would run downhill throughout. Nothing is relaxed in a field, so it only estimates the intrinsic coercive field. Real films switch by nuclei and moving walls, at lower fields. The free path holds no atoms, and its barrier depends on the cell's size. It was searched with PET-MAD, on which its way between the saddles rests. The other methods have only the saddle that is highest in the main one.", "known_errors": ["The checks against measurements give mean differences, for r²SCAN+rVV10 unless another method is named. Our marks were set beforehand. A value's is in brackets, and changes between compositions or stresses have to be within 50% of their size, with 80% going the right way.", "The polarisation, against the remanent one of AlScN, AlBN, AlYN, AlGdN, GaScN and ZnMgO films: 7% off on 15 values (mark 10%); the changes are 37% off; 6 of 6 go the right way. This met our marks.", "The steepest slope of a uniform reversal's energy against its polarisation, in stress-free cells, against alloy films' coercive fields: 4.0 times as large on 9 values (mark 50%). This missed our marks. In clamped AlScN it's 6 times. Films switch by nuclei and moving walls.", "That slope's relative changes, against those of coercive fields: the changes are 39% off; 12 of 14 go the right way. This met our marks.", "Barriers have no measured values. Other dopants weren't checked, nor the effects of vacancies.", "VASP's r²SCAN+rVV10 differs by 1% on 6 barriers (of 228 meV per formula unit on average).", "In undoped crystals, on 24 barriers (of 409 meV per formula unit on average), the differences from the RPA are 3% for r²SCAN+rVV10, 4% for r²SCAN, 8% for PBEsol, 4% for LDA and 2% for HSE06.", "The free path is searched twice, the second time harder, and the lower sound one is kept. ", "Our DFT code warns that the Berry phases' mesh is coarse, but 2×2×4 k-points changed 7 polarisations by 0.2% at most.", "Another quasi-random arrangement of the dopants changed 12 uniform barriers by 4% on average, and 19 meV per formula unit at most."], "starting_state": {"r²SCAN+rVV10": {"a_A": 3.162, "c_A": 5.157, "c_over_a": 1.631, "mean_u": 0.3766, "least_and_most_buckling_of_a_column_A": [0.58, 0.72], "volume_per_cation_site_A3": 22.33, "by_element": {"Ga": {"coordination": 3.9, "bond_A": 1.938, "bader_charge_e": 1.67}, "Zn": {"coordination": 4.0, "bond_A": 2.009, "bader_charge_e": 1.12}, "Si": {"coordination": 4.0, "bond_A": 1.783, "bader_charge_e": 3.13}, "N": {"coordination": 3.8, "bond_A": 1.922, "bader_charge_e": -1.75}}}, "gap_eV": {"r²SCAN+rVV10": 1.99, "HSE06": 2.92}}, "uniform_reversal": {"by the layered hexagonal structure": {"motion": "Each buckled layer flattens, and buckles the other way.", "barrier_meV_per_formula_unit": {"r²SCAN+rVV10": 461.7, "r²SCAN": 468.3, "PBEsol": 433.4, "LDA": 449.9, "HSE06": 462.9}, "polarisation_uC_per_cm2": {"r²SCAN+rVV10": 135.7, "r²SCAN": 135.0, "PBEsol": 135.3, "LDA": 138.1}, "steepest_slope_as_a_field_there_and_back_MV_per_cm": {"r²SCAN+rVV10": [41.4, 42.6], "r²SCAN": [40.3, 41.8], "PBEsol": [39.2, 40.2], "LDA": [41.0, 42.1]}, "reversed_state's_energy_meV_per_formula_unit": {"r²SCAN+rVV10": 0.7, "r²SCAN": 0.7, "PBEsol": 0.6, "LDA": 0.6}, "r²SCAN+rVV10": {"anions'_mean_travel_against_the_cations_A": 1.272, "effective_charge_of_an_anion_over_that_travel_e": -2.97, "images": {"charge_switched_uC_per_cm2": [0.0, 6.7, 17.8, 36.2, 62.4, 96.3, 135.3, 173.7, 208.0, 235.0, 253.4, 264.6, 271.3], "energy_meV_per_formula_unit": [0.0, 24.3, 88.6, 186.7, 307.6, 417.4, 462.4, 419.9, 313.5, 191.9, 92.6, 25.9, 0.7], "largest_force_left_eV_per_A": 0.08}}, "top": {"r²SCAN+rVV10": {"a_A": 3.291, "c_A": 4.651, "c_over_a": 1.413, "mean_u": 0.5, "least_and_most_buckling_of_a_column_A": [-0.01, 0.01], "volume_per_cation_site_A3": 21.81, "by_element": {"Ga": {"coordination": 3.6, "bond_A": 1.943, "bader_charge_e": 1.7}, "Zn": {"coordination": 3.3, "bond_A": 1.972, "bader_charge_e": 1.14}, "Si": {"coordination": 4.1, "bond_A": 1.827, "bader_charge_e": 3.12}, "N": {"coordination": 3.6, "bond_A": 1.928, "bader_charge_e": -1.77}}}, "gap_eV": {"r²SCAN+rVV10": 1.91, "HSE06": 2.74}}}}, "lowest_free_path_found": {"search": "PET-MAD relaxed 10 paths, towards 1 reversed state. The one that was kept, by its r²SCAN+rVV10 top, began as the route by the layered hexagonal structure, taken by single columns. It has 18 high summits in PET-MAD, of which r²SCAN+rVV10 refined 1.", "barrier_meV_per_formula_unit": {"r²SCAN+rVV10": 108.4, "r²SCAN": 102.2, "PBEsol": 102.0, "LDA": 109.5, "HSE06": 98.3}, "r²SCAN+rVV10": {"barrier_eV_per_cell": 5.2, "barrier_over_the_lowest_uniform_one": 0.23, "columns_at_the_top": {"under a fifth of the way": 16, "on their way": 1, "over four fifths of the way": 7}}, "top": {"r²SCAN+rVV10": {"a_A": 3.174, "c_A": 5.248, "c_over_a": 1.653, "mean_u": 0.4538, "least_and_most_buckling_of_a_column_A": [-0.74, 0.75], "volume_per_cation_site_A3": 22.89, "by_element": {"Ga": {"coordination": 3.9, "bond_A": 1.935, "bader_charge_e": 1.67}, "Zn": {"coordination": 3.9, "bond_A": 2.001, "bader_charge_e": 1.13}, "Si": {"coordination": 4.0, "bond_A": 1.775, "bader_charge_e": 3.15}, "N": {"coordination": 3.8, "bond_A": 1.917, "bader_charge_e": -1.75}}}, "gap_eV": {"r²SCAN+rVV10": 1.96, "HSE06": 2.89}}}, "changes": {"from": "GaN, stress-free", "the barrier to uniform reversal by the layered hexagonal structure, in meV per formula unit": {"r²SCAN+rVV10": -28.5, "r²SCAN": -27.1, "PBEsol": -34.7, "LDA": -37.1, "HSE06": -26.8, "methods_agree_on_the_sign": "yes"}, "the barrier on the lowest free path found, in meV per formula unit": {"r²SCAN+rVV10": -17.8, "r²SCAN": -17.8, "PBEsol": -16.5, "LDA": -17.1, "HSE06": -18.1, "methods_agree_on_the_sign": "yes"}, "the polarisation that reverses by the layered hexagonal structure, in μC/cm²": {"r²SCAN+rVV10": 1.5, "r²SCAN": 1.5, "PBEsol": 1.6, "LDA": 1.5, "methods_agree_on_the_sign": "yes"}}, "r²SCAN+rVV10_structure_at_the_top_by_the_layered_hexagonal_structure": {"cell_A": [[9.872, 0.0, 0.0], [0.0, 11.4, 0.0], [0.0, 0.0, 9.303]], "fractional_positions": {"Ga": "0.0023 0.9987 0.9738; 0.1691 0.2484 0.9705; 0.9994 0.1691 0.2195; 0.1685 0.4184 0.2157; 0.9989 0.9989 0.4651; 0.1685 0.2524 0.4660; 0.9996 0.1672 0.7184; 0.1660 0.4148 0.7177; 0.0007 0.5001 0.9704; 0.1685 0.7505 0.9644; 0.0012 0.6648 0.2206; 0.1702 0.9144 0.2279; 0.0013 0.5000 0.4659; 0.1686 0.7471 0.4764; 0.9988 0.6672 0.7183; 0.1664 0.9190 0.7120; 0.3335 0.9985 0.9735; 0.4974 0.2520 0.9627; 0.3359 0.1657 0.2275; 0.4976 0.4206 0.2174; 0.4992 0.2548 0.4756; 0.3336 0.1630 0.7109; 0.3345 0.5021 0.9475; 0.4988 0.7477 0.9651; 0.5004 0.9133 0.2200; 0.4999 0.7461 0.4755; 0.5016 0.9182 0.7198; 0.8331 0.2515 0.9713; 0.6633 0.1696 0.2127; 0.6656 0.0000 0.4662; 0.8310 0.2494 0.4662; 0.6657 0.1651 0.7255; 0.8347 0.4167 0.7176; 0.6661 0.5001 0.9621; 0.8338 0.7496 0.9753; 0.8293 0.9178 0.2123; 0.6634 0.5001 0.4752; 0.8330 0.7521 0.4639; 0.6707 0.6688 0.7193; 0.8327 0.9188 0.7267", "Zn": "0.3357 0.9986 0.4673; 0.5001 0.4157 0.7216; 0.3332 0.6699 0.7229; 0.6641 0.0001 0.9715", "Si": "0.3352 0.6611 0.2218; 0.3332 0.5020 0.4811; 0.8321 0.4190 0.2202; 0.6655 0.6616 0.2202", "N": "0.9994 0.9991 0.2201; 0.1681 0.2527 0.2208; 0.9994 0.1690 0.4621; 0.1768 0.4247 0.4656; 0.9995 0.0024 0.7188; 0.1652 0.2496 0.7158; 0.9998 0.1678 0.9758; 0.1692 0.4184 0.9660; 0.9908 0.4927 0.2208; 0.1806 0.7413 0.2241; 0.9990 0.6658 0.4583; 0.1631 0.9122 0.4662; 0.9985 0.4998 0.7160; 0.1619 0.7512 0.7176; 0.0017 0.6655 0.9807; 0.1654 0.9139 0.9741; 0.3338 0.9998 0.2067; 0.4987 0.2545 0.2212; 0.3336 0.1712 0.4707; 0.4888 0.4271 0.4547; 0.3341 0.9970 0.7344; 0.5000 0.2469 0.7175; 0.3335 0.1677 0.9681; 0.4977 0.4214 0.9820; 0.3297 0.5083 0.2369; 0.4998 0.7294 0.2219; 0.3344 0.6556 0.4459; 0.5026 0.9084 0.4581; 0.3287 0.5006 0.6918; 0.5071 0.7494 0.7201; 0.3326 0.6627 0.9979; 0.4975 0.9097 0.9817; 0.6664 0.0028 0.2334; 0.8314 0.2639 0.2177; 0.6653 0.1707 0.4671; 0.8318 0.4177 0.4435; 0.6671 0.0001 0.7040; 0.8336 0.2534 0.7202; 0.6662 0.1728 0.9706; 0.8331 0.4196 0.9944; 0.6785 0.5040 0.2208; 0.8210 0.7440 0.2181; 0.6677 0.6646 0.4407; 0.8342 0.9155 0.4685; 0.6736 0.5040 0.7178; 0.8336 0.7495 0.7213; 0.6660 0.6646 0.9989; 0.8372 0.9142 0.9702"}}, "run_times": ["one route's r²SCAN+rVV10 relaxations and elastic bands in our DFT code, with starts and steps from PET-MAD (96 atoms): 1,044 s on 8 vCPUs (Intel Xeon).", "a search for paths with PET-MAD, and its r²SCAN+rVV10 saddles in our DFT code, 2 runs (96 atoms): 1,812 to 4,595 s each on 16 vCPUs (AMD EPYC).", "r²SCAN+rVV10 single points in our DFT code, with a search for lower electronic states and Bader charges (96 atoms): 939 s on 8 vCPUs (AMD EPYC).", "the phases, bands and saddle relaxed again in r²SCAN, in our DFT code, with steps from PET-MAD (96 atoms): 474 s on 8 vCPUs (AMD EPYC).", "r²SCAN single points in our DFT code, with a search for lower electronic states (96 atoms): 111 s on 8 vCPUs (AMD EPYC).", "the phases, bands and saddle relaxed again in PBEsol, in our DFT code, with steps from PET-MAD (96 atoms): 402 s on 8 vCPUs (AMD EPYC).", "PBEsol single points in our DFT code, with a search for lower electronic states (96 atoms): 133 s on 8 vCPUs (AMD EPYC).", "the phases, bands and saddle relaxed again in LDA, in our DFT code, with steps from PET-MAD (96 atoms): 473 s on 8 vCPUs (AMD EPYC).", "LDA single points in our DFT code, with a search for lower electronic states (96 atoms): 136 s on 8 vCPUs (AMD EPYC).", "HSE06 single points in our DFT code, with a search for lower electronic states (96 atoms): 1,976 s on 16 vCPUs (Intel Xeon).", "r²SCAN+rVV10 single points in our DFT code, with a search for lower electronic states and Berry phases (96 atoms): 92 s on 16 vCPUs (AMD EPYC).", "r²SCAN single points in our DFT code, with a search for lower electronic states and Berry phases (96 atoms): 179 s on 8 vCPUs (AMD EPYC).", "PBEsol single points in our DFT code, with a search for lower electronic states and Berry phases (96 atoms): 117 s on 8 vCPUs (AMD EPYC).", "LDA single points in our DFT code, with a search for lower electronic states and Berry phases (96 atoms): 104 s on 8 vCPUs (AMD EPYC)."]}